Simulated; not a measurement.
{"formula": "BP", "space_group": "F-43m", "property": "a dopant's or impurity's charge states, levels and formation energy", "of": {"defect": "interstitial Ru"}, "series": ["Guests between the atoms in BP (F-43m)", "Ru between the atoms in different crystals"], "results": {"r²SCAN": {"method": {"name": "r²SCAN supercell at one k-point, searched from several starting structures in PBEsol, corrected for its size, and set against HSE06's band edges, with the energies of the states that are stable or nearly so from a larger supercell of 128 atoms at four k-points", "program": "VASP 6.6.1 for the supercells and the alignment of the band edges, and our DFT code for the host's permittivities, gap in HSE06 and competing phases, with our own scripts for the search, the relaxations and the size correction", "known_error": "As it's run here, against 10 measured levels of interstitials (all in Si or Ge), this method was 0.08 eV off on average, or 7% of the gap (18% at worst), where guessing mid-gap is 27% off. Any that it didn't find in the gap (2) count as at its edge. That passed our mark. As it's run here, against 33 measured levels of 4d and 5d metals on a site (21 in Si or Ge), this method was 0.18 eV off on average, or 14% of the gap (35% at worst), and mostly too high, where guessing mid-gap is 26% off. Any that it didn't find in the gap (5) count as at its edge. That passed our mark. The tests of the method as it's run here weren't blind: the calculation, and our rules for which values count, were refined after results on those cases had been seen, though nothing was fitted to them. Formation energies were checked only for 8 interstitial 3d metals in Si, and were 0.43 eV (16%) from measured ones on average, and mostly too low.", "formation_energies": "They are VASP's, all lowered by 0.14 eV, which is our DFT code's difference from it on single points at a charge of 0, each with its own elements. That is because VASP's PAW files here are lighter."}, "values": {"host_band_gap_in_HSE06_eV": 1.96, "stable_charges": [2, 1, 0, -1], "transition_levels": [{"charges": "+2/+1", "above_valence_band_eV": 0.12, "below_conduction_band_eV": 1.84}, {"charges": "+1/0", "above_valence_band_eV": 0.78, "below_conduction_band_eV": 1.19}, {"charges": "0/-1", "above_valence_band_eV": 1.71, "below_conduction_band_eV": 0.25}], "formation_energy_with_fermi_level_at_valence_band_top_eV": {"+2": 5.31, "+1": 5.43, "0": 6.2, "-1": 7.91, "-2": 10.29}, "formation_energy_with_fermi_level_in_mid_gap_eV": 6.2, "growth_for_these_energies": {"favours_the_defect": "most", "chemical_potentials_from_elements_at_0_K_eV": {"Ru": -0.66}, "in_equilibrium_with": ["solid B₆P from the Materials Project", "solid RuP₂ from the Materials Project"]}, "unpaired_electrons": {"+2": 0, "+1": 1, "0": 2, "-1": 1}}, "bader_charges": {"method": "Bader's partition of r²SCAN's density in our DFT code, on VASP's structures and spins, in units of e. They are usually much smaller than formal charges.", "by_the_cell's_charge": {"+2": {"guest": 0.09, "nearest_neighbours": [{"element": "B", "count": 4, "mean_charge": 0.44, "in_the_perfect_crystal": 0.67}, {"element": "P", "count": 3, "mean_charge": -0.64, "in_the_perfect_crystal": -0.67}]}, "+1": {"guest": 0.02, "nearest_neighbours": [{"element": "B", "count": 4, "mean_charge": 0.45, "in_the_perfect_crystal": 0.67}, {"element": "P", "count": 4, "mean_charge": -0.64, "in_the_perfect_crystal": -0.67}]}, "0": {"guest": -0.01, "nearest_neighbours": [{"element": "B", "count": 4, "mean_charge": 0.48, "in_the_perfect_crystal": 0.67}, {"element": "P", "count": 6, "mean_charge": -0.66, "in_the_perfect_crystal": -0.67}]}, "−1": {"guest": -0.12, "nearest_neighbours": [{"element": "B", "count": 4, "mean_charge": 0.51, "in_the_perfect_crystal": 0.67}, {"element": "P", "count": 6, "mean_charge": -0.62, "in_the_perfect_crystal": -0.67}]}}}, "second_code": {"method": "Our DFT code repeated the stable states in r²SCAN as single points on VASP's structures and spins, with its own PAW files and its own energies of the elements. It then searched each for a lower electronic state, with the spin free and the atoms held. The structures, the band edges, any change in a larger supercell and any hydrogen-like estimate are taken from the first calculation, so those aren't checked.", "levels_above_valence_band": {"(+2/+1)": {"VASP_eV": 0.12, "dft_eV": 0.1, "difference_as_percent_of_the_gap": -0.6}, "(+1/0)": {"VASP_eV": 0.78, "dft_eV": 0.75, "difference_as_percent_of_the_gap": -1.4}, "(0/−1)": {"VASP_eV": 1.71, "dft_eV": 1.67, "difference_as_percent_of_the_gap": -2.0}}, "formation_energy_from_the_elements_in_mid_gap": {"VASP_eV": 5.68, "dft_eV": 5.54, "difference_as_percent": -2.4}, "search_by_charge": {"+2": "It found no state more than 0.05 eV lower.", "+1": "It found no state more than 0.05 eV lower.", "0": "It found no state more than 0.05 eV lower.", "−1": "It found no state more than 0.05 eV lower."}}, "g0w0": {"method": "Our DFT code ran G₀W₀ from r²SCAN, without spin–orbit coupling, on the host's own cell, with a k-mesh of 5×5×5, and on the defect's closed shells, with the supercell's 54 sites and one k-point. A closed shell's quasiparticle gives the level with the atoms held, and our own code corrects that for the cell's size, taking its charge as a point. VASP's energy of the relaxation that follows is added where an electron leaves, and subtracted where one arrives. A level that takes several electrons at once is the mean of its steps. These levels weren't converged in the cell's size or checked against measurements, and a d or f level can depend strongly on the functional from which G₀W₀ starts.", "host's_gap_eV": 2.15, "levels": {"(+2/+1)": {"r²SCAN's_level_as_percent_of_HSE06's_gap": 6, "G₀W₀'s_level_above_its_valence_band_eV": 0.12, "as_percent_of_its_gap": 6, "steps": [{"from_charge": 2, "to_charge": 1, "G₀W₀'s_level_with_the_atoms_held_eV": 0.15, "r²SCAN's_relaxation_energy_eV": 0.06, "change_in_a_larger_supercell_eV": 0.03}]}}}}, "HSE06": {"method": {"name": "HSE06 supercell at one k-point, with the atoms relaxed from where r²SCAN left them after a search in PBEsol, and corrected for its size, with r²SCAN's changes of energy in a larger supercell of 128 atoms at four k-points", "program": "Our DFT code, after the semilocal runs in VASP 6.6.1, with our own scripts for the search, the relaxations and the size correction", "known_error": "As it's run here, against 9 measured levels of interstitials (all in Si or Ge), this method was 0.13 eV off on average, or 12% of the gap (28% at worst), where guessing mid-gap is 26% off. Any that it didn't find in the gap (2) count as at its edge. That missed our pass mark, since it lacked over a fifth of the levels. It gave no value for 1 more. As it's run here, against 33 measured levels of 4d and 5d metals on a site (21 in Si or Ge), this method was 0.12 eV off on average, or 10% of the gap (32% at worst), and mostly too high, where guessing mid-gap is 26% off. Any that it didn't find in the gap (6) count as at its edge. That passed our mark. The tests of the method as it's run here weren't blind: the calculation, and our rules for which values count, were refined after results on those cases had been seen, though nothing was fitted to them."}, "values": {"host_band_gap_eV": 1.96, "stable_charges": [1, 0, -1], "transition_levels": [{"charges": "+1/0", "above_valence_band_eV": 0.66, "below_conduction_band_eV": 1.3}, {"charges": "0/-1", "above_valence_band_eV": 1.68, "below_conduction_band_eV": 0.28}], "capture_of_a_carrier": {"check_of_the_relaxation_energy": {"method": "r²SCAN in VASP, on its own structures, corrected for each cell's size", "in_the_first_supercell_at_one_k_point_eV": 0.24, "in_128_atoms_with_four_k_points_eV": 0.19}, "charge_before": 1, "captures": "electron", "zero_phonon_line_eV": 1.3, "relaxation_energy_eV": 0.27, "mean_phonon_energy_meV": 39, "huang_rhys_factor": 7.0, "classical_barrier_to_nonradiative_capture_eV": 0.97, "emission_peak_if_radiative_eV": 1.03, "emission_width_at_300_K_eV": 0.3}}}, "DD-RSH-CAM": {"method": {"name": "DD-RSH-CAM supercell at one k-point, with the atoms relaxed from where r²SCAN left them after a search in PBEsol, and corrected for its size, with r²SCAN's changes of energy in a larger supercell of 128 atoms at four k-points", "program": "Our DFT code, after the semilocal runs in VASP 6.6.1, with our own scripts for the search, the relaxations and the size correction", "known_error": "As it's run here, against 9 measured levels of interstitials (all in Si or Ge), this method was 0.23 eV off on average, or 20% of the gap (54% at worst), and mostly too high, where guessing mid-gap is 26% off. Any that it didn't find in the gap (2) count as at its edge. That missed our pass mark, since it lacked over a fifth of the levels. It gave no value for 1 more. As it's run here, against 31 measured levels of 4d and 5d metals on a site (21 in Si or Ge), this method was 0.17 eV off on average, or 13% of the gap (32% at worst), and mostly too high, where guessing mid-gap is 25% off. Any that it didn't find in the gap (6) count as at its edge. That passed our mark. It gave no value for 2 more. The tests of the method as it's run here weren't blind: the calculation, and our rules for which values count, were refined after results on those cases had been seen, though nothing was fitted to them."}, "values": {"host_band_gap_eV": 1.95, "stable_charges": [2, 1, 0, -1], "transition_levels": [{"charges": "+2/+1", "above_valence_band_eV": 0.0, "below_conduction_band_eV": 1.95}, {"charges": "+1/0", "above_valence_band_eV": 0.64, "below_conduction_band_eV": 1.31}, {"charges": "0/-1", "above_valence_band_eV": 1.72, "below_conduction_band_eV": 0.23}], "capture_of_a_carrier": {"check_of_the_relaxation_energy": {"method": "r²SCAN in VASP, on its own structures, corrected for each cell's size", "in_the_first_supercell_at_one_k_point_eV": 0.24, "in_128_atoms_with_four_k_points_eV": 0.19}, "charge_before": 1, "captures": "electron", "zero_phonon_line_eV": 1.31, "relaxation_energy_eV": 0.3, "mean_phonon_energy_meV": 38, "huang_rhys_factor": 7.8, "classical_barrier_to_nonradiative_capture_eV": 0.88, "emission_peak_if_radiative_eV": 1.02, "emission_width_at_300_K_eV": 0.31}}}}, "formation_energy_from_the_elements_in_mid_gap": {"about": "The guest comes from its element at 0 K, and any atom that it replaces returns to its own, so no compound limits their chemical potentials. The Fermi level is in the middle of HSE06's gap, and each method has its own lowest charge there. The elements have r²SCAN's structures and magnetic orders in each method, but for weak moments and moves worth under 0.05 eV, and any change that r²SCAN found in a larger supercell is added in each. Unless it's noted otherwise, the r²SCAN and rev-vdW-DF2 values are VASP's, shifted by our DFT code's difference from it on single points in r²SCAN. The HSE06 value comes from the same code and supercells as its levels, with no dispersion forces. The rev-vdW-DF2 value comes from single points in VASP on r²SCAN's structures and spins, at each charge within 0.5 eV of the lowest in r²SCAN. HSE06's and rev-vdW-DF2's formation energies haven't been checked against measurements. HSE06's value rests on elemental Ru, and a hybrid is poorly suited to a metal with partly filled d bands.", "r²SCAN": {"program": "VASP, shifted towards our DFT code", "charge": 0, "energy_eV": 5.54}, "HSE06": {"program": "our DFT code", "charge": 0, "energy_eV": 5.21, "by_charge_with_fermi_level_at_valence_band_top_eV": {"+1": 4.55, "0": 5.21, "−1": 6.9}}, "rev-vdW-DF2": {"program": "VASP, shifted towards our DFT code", "charge": 0, "energy_eV": 5.62}, "agreement": {"on_the_sign": "they agree", "spread_eV": 0.41, "spread_as_percent_of_the_mean_size": 8}}, "explaining_quantities": {"about": "These are for the first supercell, and the charges that came out stable, except those whose energy is only an estimate. Each functional relaxes from the last one's structure, and stops once it's predicted to gain under 8 meV more (16 in r²SCAN, after its first step), so distances may be a few hundredths of an Å off its own minimum, or still the last one's. One k-point can split bonds that should be equal, by as much as 6% for a soft centre in a narrow gap, and so a splitting of that size doesn't show a real distortion. A guest's move off its site may be false too. Orbitals are Kohn–Sham ones at the supercell's one k-point, which misses the band edges, and count from that functional's own valence-band top with no correction for the cell's charge, so they aren't transition levels. The nearest atoms needn't all be bonded.", "host_band_edges_on_r²SCAN's_structure_with_the_mean_potentials_aligned": {"r²SCAN": {"valence_band_top_eV": 0.0, "conduction_band_bottom_eV": 1.44}, "HSE06": {"valence_band_top_eV": -0.38, "conduction_band_bottom_eV": 1.58}}, "host_static_permittivity_in_r²SCAN_principal_values": [8.8, 8.8, 8.8], "r²SCAN": {"moments_and_shares": "within VASP's atomic spheres", "by_charge": {"+2": {"no_atom_moved_in_this_functional": true, "nearest_atoms_Å": {"B": [2.0, 2.13, 2.19, 2.19], "P": [2.27, 2.35, 2.35, 2.44, 2.45]}, "largest_move_of_a_host_atom_Å": 0.38, "the_cell's_moment_μB": 0, "highest_filled_orbital": {"eV": -0.43, "percent_on_the_guest": 22}, "lowest_empty_orbital": {"eV": 0.4, "percent_on_the_guest": 48}}, "+1": {"no_atom_moved_in_this_functional": true, "nearest_atoms_Å": {"B": [2.0, 2.16, 2.18, 2.18], "P": [2.26, 2.33, 2.35, 2.44, 2.46]}, "largest_move_of_a_host_atom_Å": 0.41, "the_cell's_moment_μB": 1, "moment_on_the_guest_μB": 0.45, "highest_filled_orbital": {"eV": 0.33, "percent_on_the_guest": 47}, "lowest_empty_orbital": {"eV": 0.96, "percent_on_the_guest": 51}}, "0": {"no_atom_moved_in_this_functional": true, "nearest_atoms_Å": {"B": [2.1, 2.1, 2.12, 2.12], "P": [2.36, 2.36, 2.37, 2.37, 2.37, 2.38]}, "largest_move_of_a_host_atom_Å": 0.15, "the_cell's_moment_μB": 2, "moment_on_the_guest_μB": 0.79, "highest_filled_orbital": {"eV": 0.62, "percent_on_the_guest": 43}, "lowest_empty_orbital": {"eV": 1.21, "percent_on_the_guest": 49}}, "-1": {"no_atom_moved_in_this_functional": true, "nearest_atoms_Å": {"B": [2.1, 2.11, 2.13, 2.13], "P": [2.35, 2.35, 2.35, 2.35, 2.36, 2.36]}, "largest_move_of_a_host_atom_Å": 0.17, "the_cell's_moment_μB": 1, "moment_on_the_guest_μB": 0.4, "highest_filled_orbital": {"eV": 1.12, "percent_on_the_guest": 48}, "lowest_empty_orbital": {"eV": 1.42, "percent_on_the_guest": 48}}}}, "HSE06": {"moments_and_shares": "Hirshfeld's and Voronoi's, in our DFT code", "by_charge": {"+1": {"nearest_atoms_Å": {"B": [1.97, 2.17, 2.18, 2.18], "P": [2.23, 2.32, 2.34, 2.46]}, "largest_move_of_a_host_atom_Å": 0.4, "the_cell's_moment_μB": 1, "moment_on_the_guest_μB": 0.46, "highest_filled_orbital": {"eV": 0.24, "percent_on_the_guest": 28}, "lowest_empty_orbital": {"eV": 1.57, "percent_on_the_guest": 21}}, "0": {"nearest_atoms_Å": {"B": [2.09, 2.09, 2.11, 2.11], "P": [2.36, 2.37, 2.37, 2.37, 2.37, 2.38]}, "largest_move_of_a_host_atom_Å": 0.14, "the_cell's_moment_μB": 2, "moment_on_the_guest_μB": 0.83, "highest_filled_orbital": {"eV": 0.58, "percent_on_the_guest": 26}, "lowest_empty_orbital": {"eV": 1.86, "percent_on_the_guest": 26}}, "-1": {"nearest_atoms_Å": {"B": [2.09, 2.1, 2.13, 2.13], "P": [2.34, 2.35, 2.35, 2.35, 2.35, 2.35]}, "largest_move_of_a_host_atom_Å": 0.16, "the_cell's_moment_μB": 1, "moment_on_the_guest_μB": 0.41, "highest_filled_orbital": {"eV": 1.15, "percent_on_the_guest": 26}, "lowest_empty_orbital": {"eV": 2.06, "percent_on_the_guest": 25}}}}, "DD-RSH-CAM": {"moments_and_shares": "Hirshfeld's and Voronoi's, in our DFT code", "by_charge": {"+2": {"nearest_atoms_Å": {"B": [1.97, 2.13, 2.2, 2.2], "P": [2.25, 2.33, 2.35, 2.44, 2.46]}, "largest_move_of_a_host_atom_Å": 0.37, "the_cell's_moment_μB": 0, "highest_filled_orbital": {"eV": -0.53, "percent_on_the_guest": 10}, "lowest_empty_orbital": {"eV": 1.08, "percent_on_the_guest": 29}}, "+1": {"nearest_atoms_Å": {"B": [1.97, 2.16, 2.18, 2.18], "P": [2.23, 2.32, 2.35]}, "largest_move_of_a_host_atom_Å": 0.4, "the_cell's_moment_μB": 1, "moment_on_the_guest_μB": 0.5, "highest_filled_orbital": {"eV": 0.14, "percent_on_the_guest": 27}, "lowest_empty_orbital": {"eV": 1.63, "percent_on_the_guest": 20}}, "0": {"nearest_atoms_Å": {"B": [2.08, 2.08, 2.11, 2.11], "P": [2.36, 2.37, 2.37, 2.37, 2.37, 2.38]}, "largest_move_of_a_host_atom_Å": 0.13, "the_cell's_moment_μB": 2, "moment_on_the_guest_μB": 0.89, "highest_filled_orbital": {"eV": 0.48, "percent_on_the_guest": 24}, "lowest_empty_orbital": {"eV": 1.98, "percent_on_the_guest": 23}}, "-1": {"nearest_atoms_Å": {"B": [2.09, 2.09, 2.12, 2.12], "P": [2.34, 2.35, 2.35, 2.35, 2.35, 2.35]}, "largest_move_of_a_host_atom_Å": 0.16, "the_cell's_moment_μB": 1, "moment_on_the_guest_μB": 0.45, "highest_filled_orbital": {"eV": 1.1, "percent_on_the_guest": 25}, "lowest_empty_orbital": {"eV": 2.16, "percent_on_the_guest": 24}}}}}, "structure": {"host": {"relaxed_in": "r²SCAN", "relaxed_by": "our DFT code", "cell": {"a": 4.536}, "sites": [["B", "4a", 0, 0, 0], ["P", "4c", 0.25, 0.25, 0.25]], "starting_structure": "a measured one from the Crystallography Open Database"}, "defect_in_r²SCAN": {"supercell_vectors_Å": [[-6.804, 0.0, 6.804], [0.0, 6.804, 6.804], [-6.804, 6.804, 0.0]], "the_16_nearest_atoms_from_the_guest_by_charge_Å": {"+2": [["B", -1.29, 0.78, -1.31], ["B", 1.34, 1.03, 1.3], ["B", -1.08, -1.43, 1.27], ["B", 1.26, -1.42, -1.09], ["P", 0.24, 2.24, 0.21], ["P", -2.34, -0.23, 0.11], ["P", 0.1, -0.23, -2.34], ["P", 0.04, -0.19, 2.43], ["P", 2.44, -0.18, 0.05], ["P", 0.09, -2.56, 0.06], ["B", -1.06, 3.23, 1.23], ["B", 1.23, 3.23, -1.1], ["B", 1.23, 0.96, -3.35], ["B", -3.35, 0.97, 1.23], ["P", -2.21, 2.11, -2.22], ["B", -1.08, -1.37, -3.36]], "+1": [["B", -1.28, 0.78, -1.33], ["B", 1.36, 1.02, 1.33], ["B", -1.06, -1.39, 1.29], ["B", 1.29, -1.38, -1.08], ["P", 0.26, 2.23, 0.23], ["P", -2.32, -0.21, 0.1], ["P", 0.11, -0.2, -2.34], ["P", 0.08, -0.16, 2.44], ["P", 2.45, -0.17, 0.06], ["P", 0.11, -2.52, 0.07], ["B", -1.04, 3.23, 1.23], ["B", 1.24, 3.23, -1.08], ["B", -3.33, 0.98, 1.23], ["B", 1.24, 0.97, -3.35], ["B", -3.34, -1.35, -1.08], ["P", -2.19, 2.13, -2.21]], "0": [["B", -1.22, 1.23, -1.19], ["B", 1.22, -1.22, -1.19], ["B", -1.21, -1.21, 1.25], ["B", 1.21, 1.22, 1.25], ["P", 0.0, 0.0, -2.36], ["P", -2.36, 0.01, 0.01], ["P", 2.37, 0.0, 0.01], ["P", 0.01, -2.37, 0.01], ["P", 0.0, 2.37, 0.01], ["P", 0.0, 0.0, 2.38], ["B", -1.14, -1.14, -3.4], ["B", 1.15, 1.15, -3.4], ["B", -3.41, -1.14, -1.13], ["B", -1.15, -3.42, -1.13], ["B", 3.42, 1.15, -1.13], ["B", 1.15, 3.42, -1.13]], "-1": [["B", 1.22, -1.23, -1.2], ["B", -1.22, 1.24, -1.19], ["B", -1.2, -1.21, 1.27], ["B", 1.2, 1.22, 1.27], ["P", 0.0, 0.0, -2.35], ["P", -2.35, 0.01, 0.01], ["P", 2.35, 0.0, 0.01], ["P", 0.01, -2.35, 0.0], ["P", -0.01, 2.36, 0.0], ["P", 0.0, 0.0, 2.36], ["B", -3.41, -1.14, -1.13], ["B", -1.14, -1.14, -3.41], ["B", 3.41, 1.14, -1.13], ["B", -1.14, -3.41, -1.13], ["B", 1.14, 1.14, -3.41], ["B", 1.14, 3.42, -1.13]]}}}, "notes": {"on all the methods": ["Charges from +4 to −2 were calculated, in a supercell of 54 atoms whose images lie 9.6 Å apart. There, at one mean-value k-point, away from Γ, VASP relaxed 71 defect structures with PBEsol, and then, with r²SCAN, the best at each charge that the defect held. A relaxation stops, often at its first step in the second functional, once it is predicted to gain under 4 meV more in the first or 8 meV in the second (16 after its first step), and that gain is counted. One that runs out of steps may have up to 50 meV left. The size correction (after Kumagai and Oba) uses a static permittivity of 8.8. Of the structures in PBEsol, 44 began from random places, at charges of +2, +1, 0, −1 and −2. Where PBEsol left other forms near the best there, the lowest few were relaxed in r²SCAN too. That stage found no clearly lower state that is counted.", "Only its likeliest places and some random ones were calculated, so a lower one may have been missed.", "A guest that takes a host atom's site, and leaves that atom between the others, can count as this defect too, but the search often misses such forms. The values aren't compared with those of the two as separate defects, which may cost less.", "Only the nearest neighbours are listed, so longer bonds may be left out.", "Every value leaves out spin–orbit coupling, which in r²SCAN hardly changes the host's gap.", "The host was relaxed with its symmetry kept. On a coarser k-mesh that both codes took, VASP's gap with the supercell's PAW files differs from our DFT code's in HSE06 by −0.009 eV (−0.5%), and in DD-RSH-CAM by +0.012 eV (+0.6%).", "DD-RSH-CAM's share of exact exchange comes from the electronic permittivity in r²SCAN, and wasn't made self-consistent. Fitted to the screening in the random-phase approximation on r²SCAN's bands, its inverse range is 1.42 Å⁻¹.", "The search can still miss a lower structure. In 91 settled defects of a random sample, twelve further random starting structures at each charge that they held lowered the least energy at some Fermi level by over 0.1 eV in 11, in r²SCAN's first supercell. The median of those falls was 0.4 eV (17% of the gap), and the largest 1.9 eV. Counting unstable charges too, 27 of 424 states fell by over 0.1 eV. This record's values include no such further random structures.", "To scale any error here, 0.1 eV is 5.1% of this crystal's gap in HSE06. The tests and other runs of ours that the methods' notes cite mostly used earlier builds of the programs."], "on r²SCAN": ["Aligned by the mean electrostatic potential, HSE06's valence-band top lies 0.38 eV below r²SCAN's, and its conduction-band bottom 0.14 eV above r²SCAN's, whose gap is 1.44 eV with the supercell's settings. Unless it is said below, a deep level stays put while those edges move, so its depth changes by that edge's shift.", "With r²SCAN, VASP also relaxed the states that are stable or nearly so in a larger supercell, of 128 atoms whose images lie 12.8 Å apart, and corrected them likewise. That changed their energies by −0.01 eV at +2, +0.02 eV at +1, −0.16 eV at 0 and −0.20 eV at −1. In that cell they and the perfect crystal were last relaxed with four k-points in place of one, which by itself changed their energies by up to 0.05 eV. The results include those changes, while the structures and the relaxation that follows a capture are the first cell's. Any other charge takes the change of the nearest one that was repeated. Counting from the valence-band top, the first cell alone gave (+2/+1) at 0.09 eV; (+1/0) at 0.96 eV; (0/−1) at 1.75 eV. A still larger cell might move (+1/0) and the formation energy by up to as much again, either way.", "At a charge of +2, it has 4 B at 2.00 to 2.19 Å and 3 P at 2.27 to 2.35 Å. At a charge of +1, with one unpaired electron and 54% of the atoms' spin on one Ru, it has 4 B at 2.00 to 2.18 Å and 4 P at 2.26 to 2.44 Å. At a charge of 0, with two unpaired electrons and 50% of the atoms' spin on one Ru, it has 4 B at 2.11 Å and 6 P at 2.37 Å. At a charge of −1, with one unpaired electron and 49% of the atoms' spin on one Ru, it has 4 B at 2.10 to 2.13 Å and 6 P at 2.35 Å.", "From its element at 0 K, whatever else that would form, it costs 0.66 eV less.", "The atoms then move, by 2.9 amu^½ Å in mass-weighted distance, and give 0.24 eV to phonons, so the emission peaks at 0.94 eV. By the forces that set off that motion, the phonons' mean energy is 46 meV, and so the Huang–Rhys factor is 5.3. That makes the band 0.25 eV wide at half its height in the cold, and 0.29 eV at 300 K. The two states' parabolas cross 0.91 eV up, which is the classical barrier to capture without light. Any error in HSE06's gap passes into these energies. Stiff modes rule the phonons' mean energy, so the Huang–Rhys factor is a lower bound. This isn't the light of a transition within Ru's own d or f shells, which wasn't calculated. In our tests of an earlier version of this method in GaN, emission peaks were 0.15 to 0.9 eV too low, or 4 to 26% of its gap.", "Where Ru has a partly filled d or f shell, its levels are less sure, since r²SCAN misplaces such a shell. That near the valence-band top, and at so high a charge, (+2/+1) may not lie in the gap at all, given the error of the correction for the cell's size.", "With the Fermi level at the valence-band top, the formation energy is 8.10 eV at a charge of +4 and 6.55 eV at +3. By these runs those charges are never stable, and in a larger cell the defect may not keep them.", "The size correction reaches 1.6 eV in the first supercell, so the energy at a charge of +2 is less sure. The level (+2/+1) lies inside r²SCAN's own valence band, and would leave the gap if it moved with that edge to HSE06's.", "The chemical potentials rest on energies at 0 K in r²SCAN, by our DFT code, of the elements, the host and any competing phases, each relaxed within its symmetry and searched for lower magnetic states in small cells. Those phases were picked from lists of known and predicted crystals by earlier calculations and learned potentials' estimates, so one may have been missed. Unmeasured cells that seem to be only the host with a little of the guest weren't counted."], "on HSE06": ["Our DFT code then relaxed the perfect cell and seven of the defect's structures in HSE06, on the same lattice. The perfect cell's atoms hardly moved. The valence-band top is the perfect cell's highest level, moved by HSE06's step from its k-point to the true top, and the gap of 2.0 eV is HSE06's by our DFT code.", "At each structure's end our DFT code searched for a lower electronic state, with the net spin free. The atoms were held in that search, so it can miss a state that is lower only once they have moved. For the states that count it found none more than 0.03 eV lower.", "With r²SCAN, VASP also relaxed the states that are stable or nearly so in a larger supercell, of 128 atoms whose images lie 12.8 Å apart, and corrected them likewise. That changed their energies by −0.01 eV at +2, +0.02 eV at +1, −0.16 eV at 0 and −0.20 eV at −1. In that cell they and the perfect crystal were last relaxed with four k-points in place of one, which by itself changed their energies by up to 0.05 eV. HSE06 wasn't run in that cell, and its energies at those charges are given the same changes. A still larger cell might move a level by up to as much again, either way. Any other charge takes the change of the nearest one that was repeated.", "As the Fermi level rises through the gap, the defect's charge goes from +1 to 0, then −1. (+1/0) lies 0.66 eV above the valence-band top and 1.30 eV below the conduction-band bottom. (0/−1) lies 1.68 eV above the valence-band top and 0.28 eV below the conduction-band bottom.", "Counting from the valence-band top, the study from r²SCAN's energies, in the same gap, has (+2/+1) at 0.12 eV; (+1/0) at 0.78 eV; (0/−1) at 1.71 eV.", "At a charge of +1, with one unpaired electron and 46% of the atoms' spin on one Ru, it has 4 B at 1.97 to 2.18 Å and 3 P at 2.23 to 2.34 Å. At a charge of 0, with two unpaired electrons and 42% of the atoms' spin on one Ru, it has 4 B at 2.09 to 2.11 Å and 6 P at 2.37 Å. At a charge of −1, with one unpaired electron and 41% of the atoms' spin on one Ru, it has 4 B at 2.09 to 2.13 Å and 6 P at 2.35 Å.", "The defect's own relaxation in HSE06 gained 0.01 eV at +4, 0.01 eV at +3, 0.01 eV at +2, 0.02 eV at +1, 0.01 eV at 0, 0.01 eV at −1 and 0.01 eV at −2.", "At a charge of +1 the defect can capture an electron from the conduction-band bottom, which frees 1.30 eV. The atoms then move, by 3.0 amu^½ Å in mass-weighted distance, and give 0.27 eV to phonons, so the emission peaks at 1.03 eV. By the forces that set off that motion, the phonons' mean energy is 39 meV, and so the Huang–Rhys factor is 7.0. That makes the band 0.24 eV wide at half its height in the cold, and 0.30 eV at 300 K. The two states' parabolas cross 0.97 eV up, which is the classical barrier to capture without light. Any error in HSE06's gap passes into these energies. Stiff modes rule the phonons' mean energy, so the Huang–Rhys factor is a lower bound. This isn't the light of a transition within Ru's own d or f shells, which wasn't calculated. This hybrid's light, as it's calculated here, wasn't checked against measurement.", "Where Ru has a partly filled d or f shell, its levels are less sure, since its starting structures and spins come from semilocal functionals, and a hybrid too can misplace such a shell."], "on DD-RSH-CAM": ["Our DFT code then relaxed the perfect cell and seven of the defect's structures in DD-RSH-CAM, on the same lattice. The perfect cell's atoms hardly moved. The valence-band top is the perfect cell's highest level, moved by DD-RSH-CAM's step from its k-point to the true top, and the gap of 2.0 eV is DD-RSH-CAM's by our DFT code. DD-RSH-CAM's share of exact exchange falls from 100% at short range to 11% at long range, which is the inverse of the crystal's electronic permittivity, and is half way between at 0.3 Å.", "At each structure's end our DFT code searched for a lower electronic state, with the net spin free. The atoms were held in that search, so it can miss a state that is lower only once they have moved. For the states that count it found none more than 0.03 eV lower.", "With r²SCAN, VASP also relaxed the states that are stable or nearly so in a larger supercell, of 128 atoms whose images lie 12.8 Å apart, and corrected them likewise. That changed their energies by −0.01 eV at +2, +0.02 eV at +1, −0.16 eV at 0 and −0.20 eV at −1. In that cell they and the perfect crystal were last relaxed with four k-points in place of one, which by itself changed their energies by up to 0.05 eV. DD-RSH-CAM wasn't run in that cell, and its energies at those charges are given the same changes. A still larger cell might move a level by up to as much again, either way. Any other charge takes the change of the nearest one that was repeated.", "As the Fermi level rises through the gap, the defect's charge goes from +2 to +1, then 0, then −1. (+2/+1) lies 0.00 eV above the valence-band top and 1.95 eV below the conduction-band bottom. (+1/0) lies 0.64 eV above the valence-band top and 1.31 eV below the conduction-band bottom. (0/−1) lies 1.72 eV above the valence-band top and 0.23 eV below the conduction-band bottom.", "Counting from the valence-band top, the study from r²SCAN's energies, in HSE06's gap of 2.0 eV, has (+2/+1) at 0.12 eV; (+1/0) at 0.78 eV; (0/−1) at 1.71 eV.", "At a charge of +2, it has 4 B at 1.97 to 2.20 Å and 3 P at 2.25 to 2.35 Å. At a charge of +1, with one unpaired electron and 49% of the atoms' spin on one Ru, it has 4 B at 1.97 to 2.18 Å and 3 P at 2.23 to 2.35 Å. At a charge of 0, with two unpaired electrons and 45% of the atoms' spin on one Ru, it has 4 B at 2.08 to 2.11 Å and 6 P at 2.37 Å. At a charge of −1, with one unpaired electron and 45% of the atoms' spin on one Ru, it has 4 B at 2.09 to 2.12 Å and 6 P at 2.35 Å.", "The defect's own relaxation in DD-RSH-CAM gained 0.01 eV at +4, 0.01 eV at +3, 0.01 eV at +2, 0.02 eV at +1, 0.01 eV at 0, 0.01 eV at −1 and 0.01 eV at −2.", "At a charge of +1 the defect can capture an electron from the conduction-band bottom, which frees 1.31 eV. The atoms then move, by 3.0 amu^½ Å in mass-weighted distance, and give 0.30 eV to phonons, so the emission peaks at 1.02 eV. By the forces that set off that motion, the phonons' mean energy is 38 meV, and so the Huang–Rhys factor is 7.8. That makes the band 0.25 eV wide at half its height in the cold, and 0.31 eV at 300 K. The two states' parabolas cross 0.88 eV up, which is the classical barrier to capture without light. Any error in DD-RSH-CAM's gap passes into these energies. Stiff modes rule the phonons' mean energy, so the Huang–Rhys factor is a lower bound. This isn't the light of a transition within Ru's own d or f shells, which wasn't calculated. This hybrid's light, as it's calculated here, wasn't checked against measurement.", "Where Ru has a partly filled d or f shell, its levels are less sure, since its starting structures and spins come from semilocal functionals, and a hybrid too can misplace such a shell. That near the valence-band top, and at so high a charge, (+2/+1) may not lie in the gap at all, given the error of the correction for the cell's size."]}, "run_times": ["HSE06 single point, with a search for lower states, in our DFT code, 2 runs (54 to 55 atoms): 62 to 81 s each on 8 vCPUs (AMD EPYC, Intel Xeon).", "HSE06 relaxation, with a search for lower states, in our DFT code, 8 runs (54 to 55 atoms): 27 to 362 s each on 8 vCPUs (AMD EPYC, Intel Xeon).", "HSE06 band edges of the host in our DFT code (2 atoms): 5 s on 16 vCPUs (AMD EPYC).", "DD-RSH-CAM single point, with a search for lower states, in our DFT code, 2 runs (54 to 55 atoms): 61 to 210 s each on 8 vCPUs (AMD EPYC).", "DD-RSH-CAM relaxation, with a search for lower states, in our DFT code, 8 runs (54 to 55 atoms): 44 to 506 s each on 8 vCPUs (AMD EPYC, Intel Xeon).", "DD-RSH-CAM band edges of the host in our DFT code (2 atoms): 6 s on 16 vCPUs (AMD EPYC).", "HSE06 single point of a reference in our DFT code (2 atoms): 35 s on 8 vCPUs (AMD EPYC).", "r²SCAN single point, with a search for lower states, in our DFT code, 5 runs (54 to 55 atoms): 26 to 46 s each on 8 vCPUs (AMD EPYC, Intel Xeon).", "r²SCAN single point of a reference in our DFT code (2 atoms): 6 s on 8 vCPUs (AMD EPYC).", "G₀W₀ of the host in our DFT code (2 atoms): 14 s on 16 vCPUs (Intel Xeon).", "G₀W₀ of a doped supercell in our DFT code (55 atoms): 15 s on 16 vCPUs (AMD EPYC)."]}